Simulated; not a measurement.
{"formula": "Ni3Sn4", "space_group": "C2/m", "property": "surface energy and work function", "of": {"face": "(0 0 1)", "termination": "Ni, with Sn at 0.11 Å beneath it as cut"}, "method": {"name": "r²SCAN on a slab", "program": "dft", "known_error": "In our r²SCAN tests, work functions were 0.2 eV too low on average and up to 0.7 (37 faces of 16 crystals), and five elements' mean surface energies within 21% of measurement; compounds' are untested."}, "notes": ["The slab has no spin, so any moment that Ni would take up at the face is left out.", "The surface stress is rough: in our test on one face of a metal, it went from 0.8 to 1.9 N/m with the mesh and the thickness.", "The cut breaks 20.2 Sn–Sn (2.95 to 3.27 Å), 16.2 Ni–Sn (2.66 to 2.75 Å) and 8.1 Ni–Ni (2.64 Å) bonds per nm², for the two new faces together.", "The slab is bare and stoichiometric. A learned potential (PET-OMat) chose its cut and starting positions, from which r²SCAN relaxed it. A reconstruction may have been missed, and no other thickness was tried.", "The values leave out spin–orbit coupling.", "The remaining notes are on the crystal's structure and ground state.", "r²SCAN puts grey tin, the reference for Sn, about 0.1 eV per atom too far below white tin, the metal (against the real difference in Mehl et al., arXiv:2010.07168). So a metal's formation energy can be about 0.1 eV too high for each Sn atom, as our fit to measured intermetallics also finds, with a wide scatter. That changes its energy above the hull only where elemental Sn is a competing phase."], "structure": {"cell": {"a": 12.183, "b": 4.059, "c": 5.2, "beta": 105.06}, "sites": [["Ni", "2a", 0, 0, 0], ["Ni", "4i", 0.2154, 0, 0.3364], ["Sn", "4i", 0.1722, 0, 0.8128], ["Sn", "4i", 0.4274, 0, 0.6864]], "relaxed_in": "r²SCAN", "starting_structure": "a measured one from the Crystallography Open Database", "slab": {"atoms": 21, "thickness_A": 15.1, "surface_cell": {"a": 4.06, "b": 6.42, "gamma": 71.6}}}, "values": {"surface_energy_J_per_m2": 0.98, "work_function_eV": 4.37, "tensile_surface_stress_averaged_over_directions_N_per_m": 1.0, "outer_atoms_move_out_from_slab_middle_A": {"Ni": -0.25}}, "ground_state": {"method": "r²SCAN", "program": "dft", "energy_above_hull_meV_per_atom": 7, "magnetic_order": "none"}, "run_times": {"this_property": ["The learned potential PET-OMat, first guess at the structure, which DFT may not use (7 atoms): 9 s on 4 vCPUs (AMD EPYC).", "The learned potential PET-OMat, screening and relaxations of candidate slabs, 3 runs (at most 112 atoms): from 28 s (1 face) to 3.0 min (16 faces) on 16 vCPUs, summing to 4.0 min.", "r²SCAN relaxation in a fixed cell, 5 runs (cell with vacuum): from 1.9 min (21 atoms, 63 k-points, 5 steps) to 27 min (42 atoms, 35 k-points, 5 steps) on 16 vCPUs, summing to 60 min.", "r²SCAN single point, 9 runs: from 28 s (7 atoms, 2,548 k-points) to 13 min (42 atoms, 77 k-points, cell with vacuum) on 16 vCPUs, summing to 25 min.", "Together these used 24 vCPU-hours.", "These runs were for 5 cuts of its faces together."]}}